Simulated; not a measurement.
{"formula": "RbPd2F5", "space_group": "Imma", "property": "surface energy and band edges", "of": {"face": "(2 1 1)", "terminations": ["F, with RbF at 0.35 Å beneath it as cut", "F, with Pd at 0.44 Å beneath it as cut"]}, "method": {"name": "r²SCAN on a slab, with HSE06 for the band edges that are marked so", "program": "dft"}, "notes": ["The cut parts a slightly buckled plane of atoms, and a face that ends in the whole plane can have very different values.", "The cut breaks 10.8 Rb–F (2.90 to 3.16 Å) and 7.6 Pd–F (1.97 to 2.17 Å) bonds per nm², for the two new faces together.", "The slab's two sides differ, so its energy and stress are their means, and any pair of numbers is in the order of the terminations.", "The slab is bare and stoichiometric. A learned potential (PET-OMat) chose its cut and starting positions, from which r²SCAN relaxed it, with its middle held.", "The remaining notes are on the crystal's structure and ground state.", "r²SCAN can choose the wrong magnetic order, or give one to a crystal that really has none."], "caution": "Some of these results are doubtful; see the notes after them.", "structure": {"cell": {"a": 6.306, "b": 7.747, "c": 10.636}, "sites": [["Rb", "4e", 0, 0.25, 0.6007], ["Pd", "4a", 0, 0, 0], ["Pd", "4c", 0.25, 0.25, 0.25], ["F", "4e", 0, 0.25, 0.9098], ["F", "16j", 0.2341, 0.0705, 0.381]], "relaxed_in": "r²SCAN", "starting_structure": "a calculated one from the Materials Project", "slab": {"atoms": 96, "thickness_A": 16.9, "surface_cell": {"a": 7.3, "b": 13.16, "gamma": 73.9}}}, "values": {"mean_surface_energy_J_per_m2": null, "ionisation_energy_eV": null, "electron_affinity_eV": null}, "ground_state": {"method": "r²SCAN", "program": "dft", "energy_above_hull_meV_per_atom": 4, "magnetic_order": "antiferromagnetic"}, "notes_on_the_results": {"notes": ["The slab, or the cell that it's set against, may not have kept the crystal's state of spins and orbitals, since the slab has under a quarter of that cell's gap. So its figures are unreliable, and none is given as a value.", "The remaining notes are on the crystal's structure and ground state.", "Without a U, the gap in r²SCAN of a compound with moments on an open d shell can be several times too narrow."], "on_the_method": {"known_error": "None applies, since it gives no value."}}, "run_times": {"this_property": ["The learned potential PET-OMat, first guess at the structure, which DFT may not use (16 atoms): 7 s on 4 vCPUs (Intel Xeon).", "The learned potential PET-OMat, screening and relaxations of candidate slabs, 3 runs (at most 96 atoms): from 88 s (1 face) to 7.7 min (12 faces) on 16 vCPUs (AMD EPYC), summing to 12 min.", "r²SCAN single point, 24 runs (spin-polarised): from 14 s (16 atoms, 112 k-points) to 42 min (96 atoms, 40 k-points, cell with vacuum) on 16 vCPUs, summing to 3.8 h.", "r²SCAN single point (160 atoms, 36 k-points, spin-polarised, cell with vacuum): 30 min on 32 vCPUs (Intel Xeon).", "r²SCAN relaxation in a fixed cell, 9 runs (spin-polarised, cell with vacuum): from 2.2 min (32 atoms, 16 k-points, 5 steps) to 20 min (96 atoms, 15 k-points, 6 steps) on 16 vCPUs, summing to 82 min.", "r²SCAN relaxation in a fixed cell (160 atoms, 16 k-points, spin-polarised, cell with vacuum, 7 steps): 27 min on 32 vCPUs (Intel Xeon).", "r²SCAN single point with band energies, 3 runs (spin-polarised): from 14 s (16 atoms, 75 k-points, bands at 1 k-point) to 9.2 min (80 atoms, 16 k-points, bands at 20 k-points, cell with vacuum) on 16 vCPUs (Intel Xeon), summing to 18 min.", "r²SCAN single point with band energies (16 atoms, 36 k-points, bands at 1 k-point, spin-polarised): 15 s on 4 vCPUs (Intel Xeon).", "r²SCAN single point with band energies (160 atoms, 36 k-points, bands at 14 k-points, spin-polarised, cell with vacuum): 38 min on 32 vCPUs (Intel Xeon).", "HSE06 single point with band energies (16 atoms, 36 k-points, bands at 2 k-points, spin-polarised): 54 s on 16 vCPUs (AMD EPYC).", "HSE06 single point, 3 runs (spin-polarised, cell with vacuum): from 3.6 min (32 atoms, 9 k-points) to 26 min (64 atoms, 6 k-points) on 16 vCPUs, summing to 39 min.", "HSE06 single point (96 atoms, 6 k-points, spin-polarised, cell with vacuum): 20 min on 32 vCPUs (Intel Xeon).", "Together these used 162 vCPU-hours.", "These runs were for 5 cuts of its faces together."]}}